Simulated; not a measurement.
{"formula": "C16H16O5S", "space_group": "P-1", "property": "point defect", "of": {"defect": "N on O's site", "site": ["O", "2i", 0.3827, 0.7495, 0.5522]}, "method": {"name": "HSE06 supercell at one k-point, with the atoms held where r²SCAN+rVV10 left them after a search in PBEsol, and corrected for its size", "program": "VASP 6.6.1, with our DFT code for the band gap and the permittivities, and pydefect 0.10.1 for the correction"}, "notes": ["Charges from +1 to −1 were calculated, in a supercell of 76 atoms whose images lie 8.4 Å apart. There, at one mean-value k-point, away from Γ, VASP relaxed eleven defect structures with PBEsol, and then, with r²SCAN+rVV10, the best at each charge that the defect held. A relaxation stops, often at its first step in the second functional, once it is predicted to gain under 4 meV more in the first or 8 meV in the second, and that gain is counted. One that runs out of steps may have up to 50 meV left. The size correction (after Kumagai and Oba) uses a static permittivity of 3.1 to 3.7 by axis. Of three sites it is on the one that is lowest at a charge of −1, by 1.18 and 1.39 eV in PBEsol. Its other charges were started only there, and on another site its levels may differ. Of the five sites that O has, only three were calculated.", "Only the nearest neighbours are listed, so longer bonds may be left out.", "The remaining notes are on the crystal's structure and ground state.", "In a crystal of molecules, the gap in r²SCAN+rVV10 was typically 35 to 45% narrower than by G₀W₀ in our tests."], "caution": "Some of these results are doubtful; see the notes after them.", "structure": {"cell": {"a": 8.413, "b": 9.443, "c": 9.797, "alpha": 75.25, "beta": 84.42, "gamma": 70.13}, "sites": [["C", "2i", 0.0126, 0.0578, 0.2875], ["C", "2i", 0.0385, 0.0155, 0.797], ["C", "2i", 0.0293, 0.5796, 0.1916], ["C", "2i", 0.046, 0.7752, 0.5426], ["C", "2i", 0.1036, 0.8525, 0.6301], ["C", "2i", 0.1597, 0.503, 0.0946], ["C", "2i", 0.2089, 1.0005, 0.7985], ["C", "2i", 0.2156, 0.3415, 0.1167], ["C", "2i", 0.2288, 0.5889, 0.9824], ["C", "2i", 0.2756, 0.8398, 0.6318], ["C", "2i", 0.3275, 0.9141, 0.7166], ["C", "2i", 0.3356, 0.2666, 0.0288], ["C", "2i", 0.3502, 0.5158, 0.8937], ["C", "2i", 0.364, 0.3372, 0.5735], ["C", "2i", 0.4017, 0.3555, 0.917], ["C", "2i", 0.4426, 0.2631, 0.4539], ["H", "2i", -0.0347, 0.701, 0.1424], ["H", "2i", 0.0538, 0.9164, 0.1398], ["H", "2i", 0.0648, 0.4791, 0.7786], ["H", "2i", 0.0878, 0.5752, 0.2883], ["H", "2i", 0.1451, 0.0449, 0.2928], ["H", "2i", 0.1412, 0.7183, 0.4706], ["H", "2i", 0.1639, 0.2746, 0.2051], ["H", "2i", 0.1883, 0.7142, 0.9641], ["H", "2i", 0.2519, 0.0557, 0.865], ["H", "2i", 0.2286, 0.3563, 0.5776], ["H", "2i", 0.3772, 0.1414, 0.0466], ["H", "2i", 0.4068, 0.5815, 0.8085], ["H", "2i", 0.3802, 0.3348, 0.3548], ["H", "2i", 0.3899, 0.4449, 0.5645], ["H", "2i", 0.4283, 0.1488, 0.474], ["H", "2i", 0.459, 0.9038, 0.721], ["O", "2i", 0.0983, 0.2287, 0.453], ["O", "2i", 0.3536, 0.888, 0.1215], ["O", "2i", 0.3711, 0.632, 0.2823], ["O", "2i", 0.3827, 0.7495, 0.5522], ["O", "2i", 0.4342, 0.2263, 0.7038], ["S", "2i", 0.4522, 0.7371, 0.1983]], "relaxed_in": "r²SCAN+rVV10", "starting_structure": "a measured one from the Crystallography Open Database"}, "values": {"host_band_gap_eV": 3.81, "stable_charges": [0, -1], "transition_levels": [{"charges": "0/-1", "above_valence_band_eV": 2.88, "below_conduction_band_eV": 0.92}]}, "ground_state": {"method": "r²SCAN+rVV10", "program": "our DFT code", "energy_above_hull_meV_per_atom": 226, "magnetic_order": "none"}, "notes_on_the_results": {"notes": ["VASP then ran HSE06 on three of the defect's structures and on the perfect cell, with the atoms held. Those are the states that were stable in r²SCAN or might become so, and the hybrid hasn't tested any other charge. The valence-band top is the perfect cell's highest level, moved by r²SCAN's step from its k-point to the true top, and the gap of 3.8 eV is HSE06's by our DFT code.", "As the Fermi level rises through the gap, the defect's charge goes from 0 to −1. (0/−1) lies 2.88 eV above the valence-band top and 0.92 eV below the conduction-band bottom. No positive state was found to be stable in the gap (though the crossing (+1/0) lies only 0.13 eV inside the valence band).", "Counting from the valence-band top, the study from r²SCAN+rVV10's energies, in the same gap, has (0/−1) at 2.82 eV.", "At a charge of −1, it has 2 C at 1.32 to 1.44 Å, where O had 2 C at 1.35 to 1.43 Å. At a charge of 0, with one unpaired electron and 36% of the atoms' spin on one N, it has 2 C at 1.34 to 1.44 Å, where O had 2 C at 1.35 to 1.43 Å.", "HSE06 often makes so wide a gap too narrow, by a few tenths of an eV or, in the widest, by over 2 eV, so levels may lie further from one edge or both than is given, and one just inside the true gap may be missed."], "on_the_method": {"known_error": "Only two deep acceptors' levels were checked, which were 0.06 and 0.13 eV deeper than measured."}}, "run_times": {"this_property": ["Our DFT code, r²SCAN single point, 2 runs (76 atoms): 13 s (18 k-points) and 48 s (64 k-points) on 16 vCPUs (Intel Xeon).", "Our DFT code, r²SCAN single point with band energies, 3 runs (76 atoms): from 34 s (18 k-points, bands at 52 k-points) to 53 s (18 k-points, bands at 68 k-points) on 16 vCPUs (Intel Xeon), summing to 2.0 min.", "Our DFT code, HSE06 single point with band energies (76 atoms, 12 k-points, bands at 2 k-points): 2.9 min on 32 vCPUs (Intel Xeon).", "Our DFT code, r²SCAN DFPT Γ-point phonons, permittivity and Born charges with their ground state (76 atoms, 24 k-points, further k-points of its own for the field's response): 7.8 min on 16 vCPUs (Intel Xeon).", "pydefect, finite-size charge corrections, 12 runs: 2 to 3 s each on 4 vCPUs (AMD EPYC), summing to 28 s.", "Its runs, timed or not, include those on the perfect crystal, and the semilocal search for the defect's structures."]}}